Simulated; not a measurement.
{"formula": "Li3Ca3Bi2Sb", "space_group": "P-62m", "property": "band gap", "method": {"name": "HSE06, without phonons or spin–orbit coupling, but for the values that name the coupling", "program": "dft", "known_error": "In our tests on 56 compounds of Tl, Pb or Bi, HSE06 without spin–orbit coupling missed the measured gap by 0.5 eV on average, and was usually too wide."}, "notes": ["The change that spin–orbit coupling makes to the gap is from HSE06 made self-consistent with it.", "In our tests on 16 gaps under 4 eV, HSE06 with the coupling was 0.2 eV narrower than measured on average, and it can be 1 eV narrower in an ionic crystal."], "values": {"band_gap_eV": 1.4, "gap_type": "direct", "valence_top_at": "Γ", "conduction_bottom_at": "Γ", "least_direct_gap_eV": 1.4, "band_gap_with_spin_orbit_eV": 0.95, "least_direct_gap_with_spin_orbit_eV": 0.95}, "structure": {"cell": {"a": 7.634, "c": 4.594}, "sites": [["Li", "3f", 0.233, 0, 0], ["Ca", "3g", 0.5795, 0, 0.5], ["Bi", "2c", "1/3", "2/3", 0], ["Sb", "1b", 0, 0, 0.5]], "relaxed_in": "r²SCAN+rVV10", "starting_structure": "a calculated one from the Alexandria database"}, "ground_state": {"method": "r²SCAN+rVV10", "program": "dft", "energy_above_hull_meV_per_atom": 11, "band_gap_eV": 1.23, "band_gap_with_spin_orbit_eV": 0.83, "magnetic_order": "none"}, "run_times": {"this_property": ["HSE06 single point with band energies (9 atoms, 96 k-points, bands at 2 k-points): 45 s on 16 vCPUs (Intel Xeon).", "HSE06 single point (9 atoms, 36 k-points): 13 s on 16 vCPUs (Intel Xeon).", "HSE06+SOC single point (9 atoms, 36 k-points): 2.3 min on 16 vCPUs (Intel Xeon).", "Together these used 52 vCPU-minutes."]}}